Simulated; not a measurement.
{"formula": "Ca2SiO4", "space_group": "Pnma", "property": "elastic stiffness", "method": {"name": "r²SCAN, from the stresses under strains of about 1% with the atoms relaxed, at 0 K", "program": "dft", "known_error": "In our tests of r²SCAN on semiconductors and insulators without moments, the bulk modulus was typically 6% from the measured one (167 crystals), and the shear modulus 4%, mostly too high (57)."}, "notes": ["The constants are the independent ones, in Voigt's notation, with x along a and y in the plane of a and b.", "The first three moduli are a polycrystal's, as Hill's means of Reuss's and Voigt's bounds, and they give the sound speeds and the Debye temperature. The hydrostatic bulk modulus is a single crystal's, in the limit of zero pressure. The minimum conductivity is Cahill's estimate of what vibrations alone would carry in the same solid fully disordered, at high temperature, and isn't the crystal's.", "An elastically stable crystal can still have unstable vibrations.", "The remaining notes are on the crystal's structure and ground state.", "A crystal with this formula and space group has been made, but this one began from another, predicted structure, and needn't have the same arrangement of atoms.", "The gap in r²SCAN is typically 20 to 30% too narrow, by our tests."], "caution": "The crystal's structure or ground state is in some doubt; see the notes after the results.", "structure": {"cell": {"a": 9.698, "b": 7.015, "c": 5.345}, "sites": [["Ca", "4a", 0, 0, 0], ["Ca", "4c", 0.151, 0.25, 0.4904], ["Si", "4c", 0.3211, 0.25, 0.9917], ["O", "4c", 0.1527, 0.25, 0.9492], ["O", "4c", 0.3653, 0.25, 0.2892], ["O", "8d", 0.1181, 0.5609, 0.356]], "relaxed_in": "r²SCAN", "starting_structure": "a calculated one from the Materials Project"}, "values": {"bulk_modulus_GPa": 110, "shear_modulus_GPa": 47.0, "young_modulus_GPa": 123, "poisson_ratio": 0.31, "elastically_stable": true, "elastic_constants_GPa": {"C11": 153, "C12": 78.2, "C13": 74.7, "C22": 203, "C23": 80.1, "C33": 172, "C44": 35.0, "C55": 58.9, "C66": 47.4}, "density_g_per_cm3": 3.15, "hydrostatic_bulk_modulus_GPa": 109, "bulk_modulus_bounds_GPa": [109, 110], "shear_modulus_bounds_GPa": [46.2, 47.9], "universal_anisotropy_index": 0.2, "bulk_over_shear_modulus": 2.33, "young_moduli_along_x_y_z_GPa": [109, 150, 125], "linear_compressibilities_along_x_y_z_per_TPa": [3.89, 2.21, 3.1], "longitudinal_sound_speed_km_per_s": 7.4, "transverse_sound_speed_km_per_s": 3.87, "mean_sound_speed_km_per_s": 4.33, "debye_temperature_K": 548, "minimum_lattice_thermal_conductivity_W_per_m_K": 1.5}, "measured": ["Measured on Ca2SiO4 (phase not stated): Young's modulus 140 GPa.", "Measured on Ca2SiO4 (P21/c): bulk modulus 103 GPa (powder).", "Measured: density 2.96 g/cm³ (γ, powder, X-ray diffraction).", "Measured: density 2.97 g/cm³ (γ (shannonite))."], "ground_state": {"method": "r²SCAN", "program": "dft", "energy_above_hull_meV_per_atom": 40, "magnetic_order": "none"}, "notes_on_the_results": {"notes": ["The remaining notes are on the crystal's structure and ground state.", "The crystal lies 40 meV per atom above another structure of this formula, a measured one (COD 9014595) in space group Pnma too but with its atoms arranged differently."]}, "run_times": {"this_property": ["r²SCAN relaxation in a fixed cell for the elastic constants, 7 runs (28 atoms, 48 k-points): from 9 s (2 steps) to 21 s (5 steps) on 16 vCPUs (AMD EPYC), summing to 1.9 min."]}}